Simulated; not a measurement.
{"formula": "Ag2ZnAl", "space_group": "Cm", "property": "electric field gradients and quadrupole couplings", "method": {"name": "r²SCAN", "program": "dft", "known_error": "In our tests on 74 crystals, 83 quadrupole couplings of various elements lay typically 10% from the measured ones, and within 25% four times in five, though small ones can be far off."}, "notes": ["The gradients are for atoms at rest. Vzz is the tensor's principal value of largest size. A coupling is the size of eQVzz/h, for the isotope's tabulated quadrupole moment Q (Stone, IAEA, INDC(NDS)-0833, 2021). A site's number counts its element's sites in the structure's order."], "caution": "Some of these results are doubtful; see the notes after them.", "values": {"sites": {"Ag1": {"Vzz_1e21_V_per_m2": 1.28, "asymmetry": 0.26}, "Ag2": {"Vzz_1e21_V_per_m2": 1.51, "asymmetry": 0.27}, "Zn": {"Vzz_1e21_V_per_m2": 1.02, "asymmetry": 0.82, "isotope": "67Zn", "quadrupole_coupling_size_MHz": 3.01, "highest_NQR_line_MHz": 0.82}, "Al": {"Vzz_1e21_V_per_m2": -0.57, "asymmetry": 0.35, "Vzz_axis": "at 44° to its shortest bond (to Ag)", "isotope": "27Al", "quadrupole_coupling_size_MHz": 2.03, "highest_NQR_line_MHz": 0.596}}}, "structure": {"cell": {"a": 10.135, "b": 2.916, "c": 4.801, "beta": 116.23}, "sites": [["Ag", "2a", 0, 0, 0], ["Ag", "2a", 0.2438, 0, 0.5916], ["Zn", "2a", 0.4941, 0, 0.4958], ["Al", "2a", 0.7487, 0, 0.0953]], "relaxed_in": "r²SCAN", "starting_structure": "a calculated one from the Alexandria database"}, "ground_state": {"method": "r²SCAN", "program": "dft", "energy_above_hull_meV_per_atom": 11, "magnetic_order": "none"}, "notes_on_the_results": {"notes": ["By Löwdin's projections, Al's p orbital along the axis of Vzz holds 1.02 electrons, and the two across it 0.95 each on average. These counts move charge from anions to cations, so they compare only between sites with like neighbours, and to about 0.03 electron. In our tests an imbalance of under 0.2 electron followed the gradient poorly.", "At Ag1, Ag2 and Zn, a coarser mesh of k-points may change the gradient by up to a quarter, or by 0.04 × 10²¹ V/m² where it is small.", "Where the asymmetry is near 1, Vzz's sign and axis say little.", "The remaining notes are on the crystal's structure and ground state.", "The crystal's relaxation moved far from the starting structure."]}, "run_times": {"this_property": ["r²SCAN single point with electric field gradients, 2 runs (4 atoms): 38 s (6,480 k-points) and 96 s (16,875 k-points) on 16 vCPUs (Intel Xeon).", "r²SCAN single point (4 atoms, 3,456 k-points): 17 s on 16 vCPUs (AMD EPYC).", "Together these used 40 vCPU-minutes."]}}